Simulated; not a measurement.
{"formula": "Rb3Ag2HgF9", "space_group": "P-3m1", "property": "orbital make-up of the electronic states", "method": {"name": "r²SCAN, with Löwdin's projections of the states", "program": "our DFT code", "known_error": "In our tests on 61 crystals, our DFT code and VASP agreed within 0.05 eV on a centre and 1 point on a share nine times in ten, but another choice of orbitals often changes a share by 10 to 60% of itself, and typically moves a centre by 0.1 eV, or by 0.3 for an early metal's d and 0.7 for a metal's p."}, "notes": ["Our DFT code projects the states on free atoms' orbitals, made orthogonal by Löwdin's method, and our own script averages over energy, so counts and shares are approximate.", "A shell's centre is the mean energy of the middle 80% of its filled states, over all its element's atoms, and its marks are the means around their 10% and 90% points. Its count includes its share of the bonds, so a formally empty shell has one too.", "What a shell has below the lowest energy that is counted, as in the 2s bands of N, O and F, is left out, so its count can be short.", "Energies are from the Fermi level, and states are counted down to −12 eV, or −17 for Rb 4p and Hg 5d. A shell may have gaps between its marks, so its centre is a mean and needn't be a level. Weight in a distant band can pull a mark far out, and the centre too.", "Densities of states are of both spins, and are converged to about 5%, except beside narrow peaks and in dips. Those at the Fermi level are averaged over about 0.1 eV, so beside a steep edge they take in its tail.", "The empty d shell of Rb isn't projected on, though those of Ca, Sr and Ba are. So the other atoms' figures take in part of that weight, and can read up to about a fifth higher than they would beside one of those three.", "The rest of the states lies in shells that aren't named, such as most elements' outer s, or in no orbital, as between the atoms. Most metals' empty p shells aren't projected on, so their neighbours' counts and shares take in part of that weight.", "These states are calculated without spin–orbit coupling, which would split Hg 5d and Rb 4p.", "The remaining notes are on the crystal's structure and ground state.", "Without a U, r²SCAN can turn an insulating oxide or halide with moments into a metal.", "r²SCAN can give a metal moments that are too large, or that the real one lacks, and can choose the wrong order."], "caution": "The crystal's structure or ground state is in some doubt; see the notes after the results.", "values": {"filled_shells": {"Rb 4p": {"electrons_per_atom": 6.0, "centre_eV": -9.45, "lower_mark_eV": -9.6, "upper_mark_eV": -9.3}, "Ag 4d": {"electrons_per_atom": 9.4, "centre_eV": -2.82, "lower_mark_eV": -5.3, "upper_mark_eV": -1.0}, "Hg 5d": {"electrons_per_atom": 9.9, "centre_eV": -5.18, "lower_mark_eV": -6.7, "upper_mark_eV": -2.4}, "F 2p": {"electrons_per_atom": 5.7, "centre_eV": -3.65, "lower_mark_eV": -5.7, "upper_mark_eV": -2.1}}, "states_at_the_fermi_level_per_eV_per_atom": 0.093, "mean_states_per_eV_per_atom_in_ranges_from_the_fermi_level": {"−1.5 to 0 eV": 0.24, "−0.3 to 0 eV": 0.2, "0 to 0.3 eV": 0.18, "0 to 1.5 eV": 0.089}, "shares_at_the_fermi_level_percent": {"Ag 4d": 51, "F 2p": 42, "Hg 5d": 4, "the rest": 3}, "states_at_the_fermi_level_per_eV_per_atom_of_its_element": {"Ag 4d": 0.35, "Hg 5d": 0.057, "F 2p": 0.064}}, "structure": {"cell": {"a": 6.239, "c": 7.662}, "sites": [["Rb", "1a", 0, 0, 0], ["Rb", "2d", "1/3", "2/3", 0.332], ["Ag", "2d", "1/3", "2/3", 0.8408], ["Hg", "1b", 0, 0, 0.5], ["F", "3e", 0.5, 0, 0], ["F", "6i", 0.1686, 0.8314, 0.6729]], "relaxed_in": "r²SCAN", "starting_structure": "a calculated one from the Alexandria database"}, "ground_state": {"method": "r²SCAN", "program": "our DFT code", "energy_above_hull_meV_per_atom": 13, "magnetic_order": "antiferromagnetic"}, "notes_on_the_results": {"notes": ["Within 1.5 eV of the Fermi level the density of states, per eV and atom and averaged over about 0.1 eV, is highest (0.31) at −0.90 eV. Within 1.5 eV of the Fermi level it is lowest (0.000) at +1.40 eV.", "The remaining notes are on the crystal's structure and ground state.", "In its magnetic order, a distortion strains the crystal by up to 0.8% and shifts atoms by up to 0.03 Å, which is averaged out in the structure that is given."]}, "run_times": {"this_property": ["Our DFT code, r²SCAN single point with density of states (30 atoms, 120 k-points, 594-point k-mesh for the density of states, spin-polarised): 3.8 min on 16 vCPUs (Intel Xeon)."]}}